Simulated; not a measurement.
{"formula": "GeN2Br2", "space_group": "C2/m", "property": "refractive index and optical absorption", "method": {"name": "r²SCAN+rVV10 by independent particles, moved to HSE06's gap, without excitons, local fields, phonons or spin–orbit coupling", "program": "dft", "known_error": "In our tests on 54 crystals with direct gaps over 1.2 eV, it missed the refractive index measured below the gap by 3% on average, while Abbe numbers were about a quarter too high, and absorption near the edge was often only half the measured."}, "notes": ["Local fields would lower the index and the absorption most for light polarised perpendicular to its layers. In our tests on four layered semiconductors, that index less the one within the layers was 0.2 to 0.6 too high, so a large birefringence may be half the real one, and a small one many times too small or of the wrong sign.", "The onsets share the error of HSE06's gap. In our tests on 150 semiconductors to which it gave 1 to 4 eV, HSE06 missed the measured gap by 0.3 eV on average, and was up to about 1 eV too narrow in ionic ones.", "Coordinates of k are in the reciprocal axes of the conventional cell.", "The remaining notes are on the crystal's structure and ground state.", "The gap in r²SCAN+rVV10 is typically 20 to 30% too narrow, by our tests."], "values": {"refractive_index_at_long_wavelengths": 2.11, "electronic_permittivity": 4.45, "refractive_index_at_589_nm": 2.22, "refractive_index_at_589_nm_by_polarisation": {"nearly perpendicular to the ab plane": 2.14, "along b": 2.25, "at 9° from a": 2.28}, "birefringence_at_long_wavelengths": 0.121, "birefringence_at_589_nm": 0.145, "abbe_number": 13, "onset_of_direct_absorption_at_1_per_μm_eV": 3.59, "onset_above_band_gap_eV": 0.44, "onset_of_direct_absorption_at_10_per_μm_eV": 3.83, "direct_absorption_at_589_nm_per_μm": 0, "efficiency_of_an_ideal_solar_cell_0.5_μm_thick_by_direct_absorption_percent": 0.8}, "structure": {"cell": {"a": 6.896, "b": 3.98, "c": 9.66, "beta": 98}, "sites": [["Ge", "2a", 0, 0, 0], ["N", "4i", 0.0584, 0, 0.467], ["Br", "4i", 0.3661, 0, 0.1691]], "relaxed_in": "r²SCAN+rVV10", "starting_structure": "a calculated one from the Alexandria database"}, "ground_state": {"method": "r²SCAN+rVV10", "program": "dft", "energy_above_hull_meV_per_atom": 62, "magnetic_order": "none"}, "notes_on_the_results": {"notes": ["Every transition is moved up by 0.52 eV, which makes the least direct gap 3.59 eV, as in HSE06. The band gap in HSE06 is 3.16 eV, and without phonons nothing is absorbed between the two.", "The transition across r²SCAN+rVV10's least direct gap, at the zone-boundary point k = (0, 0, 0.5), is weak: its Kane energy 2|p|²/m is 0.46 eV, as a mean over polarisations. The first transition at that point whose mean Kane energy is 1 eV or more lies 1.07 eV higher.", "Some polarisation reaches 1 per μm at 3.59 eV, and at 3.71 eV all of them do, a spread of 0.11 eV. The first polarisation lies perpendicular to the ab plane and the last along a, 90° apart.", "Up to 11 eV, the mean ε₂, smoothed by 0.1 eV, has 5 peaks, of which the lowest in energy and the most prominent are 7.3 at 4.8 eV, 10 at 5.7 eV, 8.6 at 6.6 eV and 4.7 at 10.5 eV.", "Sunlight (AM1.5G) offers 1.2 mA/cm² above the band gap of 3.16 eV, of which a film 500 nm thick on a mirror, with no reflection at its front, absorbs 0.3 by direct transitions. With only the radiative loss of a perfect absorber with that gap, a film's efficiency would be 0.8%. With so indirect a gap a real film also absorbs with a phonon's help, as silicon does, and could be far more efficient."]}, "run_times": {"this_property": ["HSE06 single point with band energies (5 atoms, 72 k-points, bands at 3 k-points): 17 s on 16 vCPUs (Intel Xeon).", "r²SCAN+rVV10 single point with independent-particle optics (5 atoms, 144 k-points, 44 bands, k·p interpolation between the k-points): 37 s on 4 vCPUs (Intel Xeon).", "r²SCAN+rVV10 single point with independent-particle optics (5 atoms, 144 k-points, 1 k-point for the optics, 11 empty bands): 18 s on 4 vCPUs (Intel Xeon).", "Together these used 8.2 vCPU-minutes."]}}